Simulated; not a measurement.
{"formula": "V(C4O4)(OH)·3H2O", "space_group": "P-1", "property": "band gap", "method": {"name": "HSE06, without phonons or spin–orbit coupling", "program": "dft", "known_error": "In our tests on seven magnetic oxides of Ti or V, HSE06's gap was 0.9 to 2.2 eV wider than the measured one."}, "notes": ["Excitations within a partly filled d shell can absorb light far below this gap.", "Coordinates of k are in the reciprocal axes of the conventional cell.", "The remaining notes are on the crystal's structure and ground state.", "r²SCAN+U+rVV10 can choose the wrong magnetic order, or give one to a crystal that really has none."], "caution": "The crystal's structure or ground state is in some doubt; see the notes after the results.", "values": {"band_gap_eV": 3.04, "gap_type": "direct", "valence_top_at": "zone-boundary point k = (0.5, −0.5, 0.5)", "conduction_bottom_at": "zone-boundary point k = (0.5, −0.5, 0.5)", "least_direct_gap_eV": 3.04, "sizes_of_the_largest_moments_within_atomic_spheres_μB": {"V": 1.55}}, "structure": {"cell": {"a": 7.335, "b": 7.265, "c": 8.183, "alpha": 105.64, "beta": 96.77, "gamma": 112.16}, "sites": [["V", "2i", 0.1948, 0.1942, 0.1061], ["H", "2i", 0.0829, 0.8393, 0.1504], ["H", "2i", 0.1104, 0.4852, 0.78], ["H", "2i", 0.1665, 0.7127, 0.915], ["H", "2i", 0.2867, 0.5538, 0.0495], ["H", "2i", 0.3634, 0.6142, 0.2607], ["H", "2i", 0.4145, 0.7067, 0.7853], ["H", "2i", 0.4724, 0.2268, 0.3685], ["C", "2i", 0.0705, 0.878, 0.644], ["C", "2i", 0.1453, 0.8781, 0.4851], ["C", "2i", 0.2538, 0.0674, 0.7466], ["C", "2i", 0.3272, 0.0743, 0.5896], ["O", "2i", 0.0767, 0.8813, 0.0453], ["O", "2i", 0.0767, 0.7653, 0.3282], ["O", "2i", 0.0935, 0.2346, 0.3291], ["O", "2i", 0.2237, 0.6148, 0.8633], ["O", "2i", 0.2743, 0.5001, 0.1482], ["O", "2i", 0.3254, 0.1894, 0.9032], ["O", "2i", 0.4546, 0.2366, 0.2492], ["O", "2i", 0.4782, 0.204, 0.5612]], "relaxed_in": "r²SCAN+U+rVV10 (U = 1 eV on V)", "starting_structure": "a measured one from the Crystallography Open Database"}, "ground_state": {"method": "r²SCAN+U+rVV10", "program": "dft", "energy_above_hull_meV_per_atom": 134, "band_gap_eV": 1.68, "magnetic_order": "ferromagnetic", "kind_of_order_is_decided_in_this_method": false}, "notes_on_the_results": {"notes": ["Both edges belong to the majority spin.", "The remaining notes are on the crystal's structure and ground state.", "Its volume ends 5% smaller than in the measured structure from which it began. The calculation leaves out thermal and zero-point expansion.", "The magnetic order is undecided, since the lowest states are too close to rank with confidence.", "The gap depends on the order: in r²SCAN+U+rVV10 and on the same k-points, another state, with opposed spins and no net moment, has a gap that is 0.06 eV wider."]}, "run_times": {"this_property": ["HSE06 single point with band energies (40 atoms, 3×3×3 k-mesh, bands at 10 k-points, spin-polarised): 50 s on 16 vCPUs (AMD EPYC)."]}}